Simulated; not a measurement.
{"formula": "Li6O(PO4)Cl", "space_group": "F-43m", "property": "Pockels effect", "method": {"name": "r²SCAN perturbation theory for χ⁽²⁾, the Raman tensors, the Born charges and the vibrations at Γ, in a clamped cell at 0 K and at low optical frequency", "program": "The DFT code, with our own scripts for combining those by Veithen, Gonze and Ghosez's formula", "known_error": "In our tests of χ⁽²⁾, from which the electrons' part follows, on 17 crystals with gaps over 1.5 eV in r²SCAN, a main entry was typically 15% from the one measured with infrared light and at worst 3 times it, in NaNO₂, and small entries were far rougher."}, "notes": ["The electrons' response keeps r²SCAN's own gap, which is about 6.3 eV on its k-mesh, though a mesh can miss the band edges. The electrons' part of r doesn't rest on the vibrations, and is given for its own best directions.", "The remaining notes are on the crystal's structure and ground state.", "The gap in r²SCAN is typically 20 to 30% too narrow, by our tests."], "caution": "Some of these results are doubtful; see the notes after them.", "structure": {"cell": {"a": 8.207}, "sites": [["Li", "24f", 0.2334, 0, 0], ["P", "4c", 0.25, 0.25, 0.25], ["O", "4a", 0, 0, 0], ["O", "16e", 0.3586, 0.3586, 0.3586], ["Cl", "4d", 0.75, 0.75, 0.75]], "relaxed_in": "r²SCAN", "starting_structure": "a calculated one from the Materials Project"}, "values": {"largest_r_pm_per_V": null, "largest_n3r_pm_per_V": null, "largest_n3r_over_the_permittivity_along_the_field_pm_per_V": null, "largest_electrons_part_pm_per_V": 0.22, "refractive_index": 1.61}, "ground_state": {"method": "r²SCAN", "program": "dft", "energy_above_hull_meV_per_atom": 5, "magnetic_order": "none"}, "notes_on_the_results": {"notes": ["No r is given. A vibration at Γ is imaginary, at 99i cm⁻¹, so in r²SCAN the crystal would distort, unless zero-point motion or heat holds it. The ions' response is given only at a minimum. That vibration's kinetic energy is 97% Li. Moving the atoms along the vibration at 99i cm⁻¹ would lower the space group to I-4, R3 or Cm, or further, depending on how its components are combined."]}, "run_times": {"this_property": ["r²SCAN DFPT Raman tensors and χ⁽²⁾ with their ground state (13 atoms, 3×3×3 k-mesh, 4×4×4 k-mesh for the density and further k-points of its own for the field's response): 13 s on 16 vCPUs (Intel Xeon).", "r²SCAN DFPT Γ-point phonons, permittivity and Born charges with their ground state (13 atoms, 4×4×4 k-mesh, further k-points of its own for the field's response): 55 s on 4 vCPUs (Intel Xeon).", "Together these used 7.1 vCPU-minutes."]}}